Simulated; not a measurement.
{"formula": "Ca2PdCu3Ga4", "space_group": "P-4m2", "property": "optical response and colour of a metal", "method": {"name": "r²SCAN", "program": "dft", "known_error": "In our tests on 21 metals, its reflectance near 633 nm missed the measured one by 4 percentage points in the median, but by 19 to 28 in copper, TiN and AuAl₂, and in an earlier test by 38 in VN."}, "notes": ["The spectrum is that of independent particles, without local fields or spin–orbit coupling. The free electrons' damping isn't calculated, but taken as 0.1 eV. The transitions between bands are smeared by 0.1 eV, and their lifetimes, which would smooth peaks and dips, are left out.", "A reflectance is a flat surface's at normal incidence, and the colour is that of its mirror reflection in daylight. They and ε are means over polarisations. The film is free-standing and has that mean ε, and the sunlight is AM1.5G. The sphere is far smaller than the wavelength, and a value for a range is a mean over photon energy.", "r²SCAN puts the filled d bands of Cu too high, so any transitions from them begin too low, in a true metal by some tenths of an eV.", "The lowest plasmon is taken as the first energy at which ε₁ rises through zero with an ε₂ under 2, or under 5 if that zero is sharp. The strongest peak of energy loss can lie far higher. Over 8 eV ε₁ often grazes zero, so the plasmon can be many eV wide, and another zero could have counted. Its energy hasn't been tested against measurement."], "values": {"unscreened_plasma_energy_of_free_electrons_eV": 5.87, "least_unscreened_plasma_energy_over_polarisations_eV": 4.19, "polarisation_of_plasmon_and_onset": "across c", "lowest_plasmon_eV": 13.11, "interband_onset_eV": null, "reflectance_percent": {"450 nm": 67, "550 nm": 76, "633 nm": 76, "650 nm": 76}, "permittivity_at_633_nm": {"ε1": -17, "ε2": 14}, "interband_ε2": {"0.5 eV": 84, "0.75 eV": 59, "1 eV": 35, "1.25 eV": 24, "1.5 eV": 20, "2 eV": 13, "3 eV": 4.4, "5 eV": 6.0}, "plasmonic_quality_−ε1/ε2_at_633_nm": 1.2, "colour_CIELAB": {"L*": 90, "a*": -2, "b*": 7, "C*": 7}, "sunlight_absorbed_by_an_opaque_piece_percent": 25, "daylight_through_a_10_nm_film_percent": 33, "width_of_hyperbolic_range_eV": 0.0, "absorption_of_a_small_sphere_in_water_um2_per_um3": {"400 to 700 nm": 28, "700 to 1350 nm": 3.4}, "mean_interband_ε2_from_800_to_2500_nm": 43}, "structure": {"cell": {"a": 4.12, "c": 10.426}, "sites": [["Ca", "2g", 0, 0.5, 0.2546], ["Pd", "1a", 0, 0, 0], ["Cu", "1b", 0.5, 0.5, 0], ["Cu", "2g", 0, 0.5, 0.6336], ["Ga", "1c", 0.5, 0.5, 0.5], ["Ga", "1d", 0, 0, 0.5], ["Ga", "2g", 0, 0.5, 0.8672]], "relaxed_in": "r²SCAN", "starting_structure": "a calculated one from the Alexandria database"}, "ground_state": {"method": "r²SCAN", "program": "dft", "energy_above_hull_meV_per_atom": 25, "magnetic_order": "none"}, "notes_on_the_results": {"notes": ["The free electrons' plasma energy is 5.87 eV (6.6 across c and 4.2 along c). The plasmon is given for light polarised across c, where the crystal conducts best. With the transitions between bands, the lowest plasmon lies at 13.11 eV, where that polarisation's ε₁ rises through zero and ε₂, with the free electrons' part, is 0.74.", "Up to 8 eV, the mean ε₂ of the transitions between bands has a local peak of 7.4 at 4.5 eV. For light polarised across c, the ε₂ of the transitions between bands is already over 1 at 0.3 eV, the lowest energy that is looked at, so no onset is given. A clear window, in which it stays under 1 just above the plasmon, is looked for only where the plasmon lies under 5 eV.", "At 633 nm, depending on the polarisation, it reflects 74% across c and 80% along c, a contrast of 5 points by the unrounded values.", "Between 0.5 and 5 eV, a small sphere of it in water absorbs with its most prominent peak at 3.07 eV, where its cross-section for each volume is 72 μm² per μm³ and ε is −2.3 + 3.3i for the polarisation that absorbs most. The sphere's plasmon needs ε₁ near −3.5 and a small ε₂.", "From 3.29 eV to 4.46 eV, ε₁ is negative for one polarisation and positive for another. But to count as hyperbolic it has to be larger in size than ε₂ in both, and no such range is 0.05 eV wide. Within that stretch it comes nearest at 3.52 eV, where ε is −2.3 + 4.7i across c and 1.6 + 5.0i along c."]}, "run_times": {"this_property": ["r²SCAN single point with independent-particle optics (10 atoms, 384 k-points, 192-point k-mesh for the optics, 146 bands, k·p interpolation between the k-points): 1.9 min on 4 vCPUs (AMD EPYC)."]}}